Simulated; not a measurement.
{"formula": "As2S3", "space_group": "P2_1/c", "property": "a structure, formation energy and energy above competing phases from up to four learned potentials", "method": {"name": "a look by learned potentials, starting from the crystal as relaxed in r²SCAN+rVV10", "program": "UPET 0.3.1; MACE 0.3.16; ASE 3.30", "run_in": "the learned potential PET-MAD", "as_run": ["Learned potentials relaxed the crystal again, with its symmetry kept, so the structure and all values here come from their relaxations and not from DFT's. They give no moments and no gap. This is PET-MAD's structure."], "in_general": "Up to four learned potentials, and not DFT, relax the crystal, its elements and its likeliest competing phases: PET-MAD 1.6 and PET-OMATPES, which learned r²SCAN, and PET-OMat and MACE-MPA-0, which learned PBE. The first that suits it gives the values. None has dispersion or tells magnetic orders apart. For nine in ten dense, nonmagnetic crystals, volume was within 1% of r²SCAN's, and energy above competing phases within 25 meV per atom. ASE relaxes each structure, and our own scripts compare their energies. A gas is taken as a solid, with a fixed correction to r²SCAN's gas in the potentials that learned that functional.", "caveats": ["This crystal's bonds form no network in three dimensions. If its parts are held together only weakly, the volume can be far off, since the energy then changes little with the gaps between them and no potential has dispersion."]}, "notes": ["potential | learned from | space group | volume (Å³ per atom) | formation energy (eV per atom) | height above the lowest mixture (meV per atom) | height above the formula's lowest other listed structure (meV per atom)", "This crystal's bonds form no network in three dimensions. If its parts are held together only weakly, the volume can be far off, since the energy then changes little with the gaps between them and no potential has dispersion.", "Fixed settings of the potentials' relaxations of a crystal and its competing phases, unless a run says otherwise: BFGS moves the atoms and the cell together, in steps of up to 0.15 Å, until the forces are under 0.003 eV/Å or ten energies in a row lie within 0.04 meV per atom. It stops after 300 steps, or fewer in a cell of over 20 atoms, and has then settled only if its energy moved by under 2 meV per atom in the last fifth of those steps."], "values": {"volume_in_a_learned_potential_at_its_own_relaxed_structure_in_Å³_per_atom": 26.12, "formation_energy_in_a_learned_potential_at_its_own_relaxed_structures_in_eV_per_atom": -0.157, "energy_above_competing_phases_in_a_learned_potential_at_its_own_relaxed_structures_in_meV_per_atom": -13}, "structure": {"cell": {"a": 4.28, "b": 9.634, "c": 12.196, "beta": 110.06}, "sites": [["As", "4e", 0.0988, 0.3074, 0.2342], ["As", "4e", 0.3759, 0.179, 0.0129], ["S", "4e", 0.0572, 0.706, 0.1224], ["S", "4e", 0.1669, 0.1027, 0.1516], ["S", "4e", 0.3868, 0.6222, 0.9006]], "relaxed_in": "r²SCAN+rVV10", "starting_structure": "a measured one from the Crystallography Open Database"}, "notes_on_the_results": {"notes": ["Learned potentials relaxed the crystal again, with its symmetry kept, so the structure and all values here come from their relaxations and not from DFT's. They give no moments and no gap. This is PET-MAD's structure.", "Relaxed As₂S₃: space group P2_1/c, 20 atoms in the primitive cell, 26.12 Å³ per atom, 3.13 g/cm³", "{\"group\": \"P2_1/c\", \"cell\": {\"a\": 4.473, \"b\": 10.284, \"c\": 12.186, \"beta\": 111.27}, \"sites\": [[\"As\", \"4e\", 0.0936, 0.3138, 0.2325], [\"As\", \"4e\", 0.3814, 0.1773, 0.0208], [\"S\", \"4e\", 0.0469, 0.725, 0.1207], [\"S\", \"4e\", 0.1757, 0.1187, 0.1601], [\"S\", \"4e\", 0.3888, 0.631, 0.9046]]}", "Neighbours: As1 has 3 S (2 at 2.27 and 1 at 2.29 Å) [AsS₃ trigonal pyramid]. As2 has 3 S (1 at 2.26 and 2 at 2.29 Å) [AsS₃ trigonal pyramid]. S1 has 2 As at 2.29 Å (91° apart). S2 has 2 As at 2.27 and 2.29 Å (103° apart). S3 has 2 As at 2.26 and 2.27 Å (104° apart).", "The strongest bonds, judged by their lengths, form layers, and the shortest contact between those is S–S at 3.46 Å.", "PET-MAD | r²SCAN | P2_1/c | 26.12 | −0.157 | −13 | 2", "PET-OMATPES | r²SCAN | P2_1/c | 25.97 | −0.155 | −14 | 8", "PET-OMat | PBE | P2_1/c | 29.88 | −0.124 | −4 | −1", "MACE-MPA-0 | PBE | P2_1/c | 27.96 | −0.128 | −9 | −3", "Each potential's energies are on its own scale. It relaxed the elements too, and the listed phases that were likeliest to compete: 9 compounds of other formulas and one other structure of this formula. In PET-MAD the energy above these competing phases is −13 meV per atom, which is the height above the mixture. The crystal lies within 5 meV per atom of the lowest other listed structure in that potential, which counts as a tie.", "In each potential, the lowest mixture is 90% As₄S₅ (from the Materials Project, space group P2_1/m) and 10% elemental S (space group Fddd), by atoms. In PET-MAD, PET-OMATPES and PET-OMat, the formula's lowest other listed structure is As₂S₃ (from the Materials Project, space group P-1). In MACE-MPA-0, it is As₂S₃ (from the Materials Project, space group C2/c, relaxed from P-1).", "Relaxing the crystal took 43 steps in PET-MAD, 32 steps in PET-OMATPES (from PET-MAD's result), 40 steps in PET-OMat and 56 steps in MACE-MPA-0."]}, "run_times": {"this_calculation": ["The learned potentials MACE-MPA-0, PET-MAD, PET-OMat and PET-OMATPES, relaxation in each, 15 runs: from 38 s (14 atoms) to 1.9 min (32 atoms) on 4 vCPUs (AMD EPYC), summing to 16 min."]}}